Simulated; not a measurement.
{"formula": "CaNpF6", "space_group": "Fm-3m", "property": "band gap", "method": {"name": "HSE06, without phonons or spin–orbit coupling", "program": "dft", "known_error": "We have no test on such magnets, and in our tests on four magnetic dioxides of actinides HSE06 missed the measured gap by 0.3 eV on average."}, "notes": ["The least direct gap is taken within one spin.", "Spin–orbit coupling, which is left out, splits a partly filled f shell, and may change this gap markedly.", "The remaining notes are on the crystal's structure and ground state.", "A partly filled 5f shell has several states in r²SCAN, and a calculation can end in one that is up to 0.1 eV per atom above the lowest, with another gap and another ranking of the magnetic orders.", "The ground state's moments on neptunium are the spins alone, without the orbital moments that spin–orbit coupling brings. The real moments on neptunium, and their order, may be quite different, or they may vanish.", "r²SCAN puts the filled 5f levels of neptunium too high and the empty ones too low, so the real gap may be much wider than r²SCAN's, as it was by 1.5 to 2 eV in our tests of three dioxides.", "r²SCAN can choose the wrong magnetic order, or give one to a crystal that really has none."], "caution": "Some of these results are doubtful; see the notes after them.", "structure": {"cell": {"a": 8.844}, "sites": [["Ca", "4a", 0, 0, 0], ["Np", "4b", 0.5, 0.5, 0.5], ["F", "24e", 0.2546, 0, 0]], "relaxed_in": "r²SCAN", "starting_structure": "a calculated one from the Open Quantum Materials Database"}, "values": {"band_gap_eV": 4.24, "gap_type": "indirect, but nearly direct", "valence_top_at": "L", "conduction_bottom_at": "Γ", "least_direct_gap_eV": 4.26, "least_direct_gap_at": "L", "band_gap_with_spin_orbit_eV": null}, "ground_state": {"method": "r²SCAN", "program": "dft", "energy_above_hull_meV_per_atom": 72, "band_gap_eV": 2.08, "band_gap_with_spin_orbit_eV": 1.96, "magnetic_order": "ferromagnetic", "kind_of_order_is_decided_in_this_method": false}, "notes_on_the_results": {"notes": ["Both edges belong to the majority spin.", "HSE06's state is the lower of two that were found with the d or f orbitals filled differently, by 193 meV per atom.", "HSE06 with spin–orbit coupling isn't set up here for magnets. The change that the coupling makes in r²SCAN would leave a gap of 4.12 eV, but what it does to this partly filled shell there needn't hold in HSE06.", "The remaining notes are on the crystal's structure and ground state.", "The crystal lies 72 meV per atom above another structure of this formula, one from our own calculations in space group Pmn2_1.", "The magnetic order is undecided, since the lowest states are too close to rank with confidence."]}, "run_times": {"this_property": ["HSE06 single point, 2 runs (8 atoms, 4×4×4 k-mesh, spin-polarised): 29 to 34 s each on 16 vCPUs (Intel Xeon).", "PBEsol+U single point, 3 runs (8 atoms, 16 k-points, spin-polarised): 5 to 9 s each on 4 vCPUs (Intel Xeon), summing to 21 s.", "PBEsol+U search for the lowest filling of the orbitals (8 atoms, 16 k-points, spin-polarised, light settings): 49 s on 4 vCPUs (Intel Xeon).", "Together these used 21 vCPU-minutes."]}}